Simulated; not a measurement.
{"material": "amorphous Si₉₅Al₅ oxide", "family": "silicate, aluminate and oxynitride glasses", "design": {"Al": 5, "Mg": 0, "Sr": 0, "La": 0, "Y": 0, "Sc": 0, "Ta": 0, "Ti": 0, "nitrogen": 0}, "nominal_atomic_percent": {"Si": 31.93, "Al": 1.68, "O": 66.39}, "method": "A learned potential (a NEP fitted to r²SCAN) cooled 16 melts of about 400 atoms from 4150 K at 7 K/ps in LAMMPS. Anions were kept from pairing in the melts, and any percentage of N in the name is of the anions. The densities and neighbours are the potential's, at 300 K, over the 16 that stayed amorphous. The mean coordination counts the anions around a cation, which lie within 2.4 Å of Al and 2.1 Å of Si. The neighbours are counted in the same way. The rest are means over small cells, which the potential quenched faster. r²SCAN in the DFT code relaxed the atoms without spin, in a cell whose volume the potential had set, and HSE06 was run on the result. A gap lies between a cell's highest filled and lowest empty levels at Γ, so tail and defect states count. The formation energy is from the elements' crystals and O₂ and N₂ molecules, with no correction. The quench is many orders of magnitude faster than any real melt's, and the glass has no hydrogen or pores, so a deposited film may be denser or lighter. This composition may crystallise or unmix when it is really melted.", "check_against_measurements": {"summary": "This method's density was compared with 56 measurements on bulk silicate, aluminate and oxynitride glasses, of which 23 were new after the potential's last refit. It was 4% low on average and 11% low at worst, in the only glass with Ta, and a change between two glasses was off by 3.7% (root mean square). Only one glass had Ti, and every one with nitrogen also had Mg, Sr, Sc, Y or La. The number density is the same quantity over the known mean mass, so it has the same errors. No deposited film was compared, and nor was any gap, formation energy or coordination number.", "properties": {"density": {"bar": "met", "least_change_taken_as_resolved": "8%"}, "number density": {"bar": "met", "least_change_taken_as_resolved": "8%"}}}, "density_g_per_cm3": {"mean": 2.218, "standard_error": 0.01}, "atoms_per_nm3": {"mean": 66.642, "standard_error": 0.303}, "mean_coordination": {"mean": 3.993, "standard_error": 0.002}, "formation_energy_ev_per_atom": {"mean": -2.914, "standard_error": 0.007}, "r2scan_gap_ev": {"mean": 5.329, "standard_error": 0.148}, "hse06_gap_ev": {"mean": 6.45, "standard_error": 0.149}, "each_glass_density_g_per_cm3": [2.159, 2.245, 2.198, 2.17, 2.222, 2.29, 2.227, 2.17, 2.197, 2.203, 2.225, 2.282, 2.283, 2.191, 2.203, 2.222], "neighbours": {"Al": {"O": {"number": 3.917, "distance_angstrom": 1.775}}, "Si": {"O": {"number": 3.998, "distance_angstrom": 1.624}}}, "small_cells": {"asked": 6, "relaxed": 6, "with_hse06": 6, "whose_relaxation_ended_early": 0, "with_crystalline_order": 0}, "run_times": ["a learned potential's quench at 7 K/ps in LAMMPS, 4 melts to a run, 4 runs (399 to 401 atoms): 2,878 to 3,019 s each on 4 vCPUs (Intel Xeon).", "a learned potential's quench of 6 small cells in LAMMPS (80 atoms): 178 s on 4 vCPUs (Intel Xeon).", "r²SCAN relaxation, 6 runs (80 atoms): 15 to 34 s each on 16 vCPUs (AMD EPYC).", "r²SCAN single point, 6 runs (80 atoms): 5 to 7 s each on 16 vCPUs (AMD EPYC).", "HSE06 single point, 6 runs (80 atoms): 11 to 37 s each on 16 vCPUs (AMD EPYC, Intel Xeon)."]}